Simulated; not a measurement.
{"formula": "CdSe", "space_group": "P6_3mc", "property": "self-trapping of a carrier as a small polaron", "of": {"carrier": "electron"}, "method": {"name": "r²SCAN+rVV10 supercell at one k-point, searched from several distortions in PBEsol, with the carrier's self-interaction avoided by taking its energy from an orbital of the distorted, neutral cell and its forces from a run with a twentieth of it", "program": "VASP 6.6.1, with our DFT code for the permittivities", "known_error": "In 34 cases in oxides and halides, of which only three were free holes, it agreed with measurement on whether a carrier traps itself."}, "notes": ["A starting distortion around a single atom was calculated for Cd, and for no other element.", "The remaining notes are on the crystal's structure and ground state.", "A crystal with this formula and space group has been made, but this one began from another, predicted structure, and needn't have the same arrangement of atoms."], "caution": "The crystal's structure or ground state is in some doubt; see the notes after the results.", "values": {"trapping_energy_eV": 0.0}, "structure": {"cell": {"a": 4.316, "c": 14.081}, "sites": [["Cd", "2a", 0, 0, 0], ["Cd", "2b", "1/3", "2/3", 0.2501], ["Se", "2a", 0, 0, 0.1877], ["Se", "2b", "1/3", "2/3", 0.4379]], "relaxed_in": "r²SCAN+rVV10", "starting_structure": "a calculated one from the Open Quantum Materials Database"}, "ground_state": {"method": "r²SCAN+rVV10", "program": "our DFT code", "energy_above_hull_meV_per_atom": 0, "magnetic_order": "none"}, "notes_on_the_results": {"notes": ["The supercell has 56 atoms, and its images lie 11.4 Å apart. In that cell, at one mean-value k-point, away from Γ, VASP relaxed two starting distortions with PBEsol, in which none bound the electron, and then the likeliest of them with r²SCAN+rVV10. In r²SCAN+rVV10, at that k-point, the undistorted cell's lowest empty orbital is 58% on Se and 42% on Cd, counting only what lies within spheres about the atoms, which would miss much of it if it is s-like.", "No self-trapped electron was found. From the likeliest starting structure it spread too far to count as localised in both functionals, even when the forces that it exerts on the atoms were artificially increased. So the trapping energy is given as 0. A large polaron, wider than the cell, isn't ruled out.", "The remaining notes are on the crystal's structure and ground state.", "At its size, the gap in r²SCAN+rVV10 is typically 20 to 40% too narrow, by our tests, and can be under half the real one."]}, "run_times": {"this_property": ["Our DFT code, r²SCAN single point, 2 runs (8 atoms): 8 s (54 k-points) and 14 s (243 k-points) on 4 vCPUs (AMD EPYC).", "Our DFT code, r²SCAN single point with band energies, 2 runs (8 atoms, 54 k-points): 9 s (bands at 3 k-points) and 13 s (bands at 46 k-points) on 4 vCPUs (AMD EPYC).", "Our DFT code, r²SCAN DFPT Γ-point phonons, permittivity and Born charges with their ground state (8 atoms, 147 k-points, 400-point k-mesh for the density and further k-points of its own for the field's response): 86 s on 16 vCPUs (AMD EPYC)."]}}